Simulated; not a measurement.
{"material": "amorphous Fe₆₉Hf₁₇B₁₄", "nominal_atomic_percent": {"B": 14.0, "Fe": 69.0, "Hf": 17.0}, "how_its_cells_were_made": "The learned potential PET-OMat-S 1.0 cooled 4 melts of about 100 atoms (starting temperature 3700 to 4000 K) at 100 to 110 K/ps, with its pressure corrected to DFT's, to 45% of their starting temperature, and then to 300 K in a few ps. VASP, in r²SCAN at one k-point, with collinear spin from a ferromagnetic start, then relaxed each glass's atoms and volume at 0 K. So fast a quench leaves more disorder than a real glass has, and the composition may really crystallise or unmix.", "cell": "Number 3 of 3. One cell's values scatter about the glass's.", "atoms_in_the_cell": {"B": 14, "Fe": 69, "Hf": 17}, "structure": {"method": "A learned potential's quench, relaxed in r²SCAN by VASP.", "cubic_cell_side_angstrom": 10.795, "positions_angstrom": {"B": [[7.89, 4.3, 7.98], [7.13, 9.69, 1.71], [8.86, 10.65, 6.68], [2.17, 4.7, 10.16], [3.75, 9.2, 8.54], [8.26, 9.65, 5.21], [8.12, 6.98, 1.13], [9.51, 0.74, 8.03], [8.56, 5.49, 4.97], [1.48, 9.79, 0.69], [7.03, 1.69, 3.35], [8.73, 4.15, 1.28], [4.4, 2.57, 4.73], [0.98, 5.69, 0.33]], "Fe": [[4.36, 4.18, 0.3], [9.46, 4.14, 6.33], [2.0, 8.7, 9.61], [0.68, 8.97, 2.76], [5.18, 10.73, 8.42], [8.01, 10.09, 8.65], [10.52, 10.75, 1.51], [0.53, 7.87, 0.47], [8.17, 5.58, 2.8], [2.88, 8.55, 1.71], [2.74, 9.98, 4.57], [1.15, 2.46, 2.36], [8.86, 9.05, 0.77], [6.89, 5.37, 0.79], [6.57, 8.25, 5.43], [0.54, 1.46, 8.73], [10.33, 1.58, 6.21], [10.4, 5.99, 4.07], [9.64, 2.32, 1.58], [3.54, 3.28, 2.97], [10.56, 0.89, 3.63], [1.97, 8.38, 7.1], [0.05, 10.08, 9.94], [9.72, 5.24, 8.57], [8.6, 8.56, 6.86], [7.46, 6.01, 9.28], [7.99, 6.27, 6.89], [6.48, 6.02, 4.5], [2.17, 0.16, 2.34], [3.67, 7.14, 8.36], [5.55, 5.48, 7.43], [4.57, 0.59, 5.77], [3.4, 10.62, 10.54], [8.93, 9.54, 3.19], [2.65, 2.66, 9.66], [3.55, 2.0, 0.98], [5.22, 6.24, 10.06], [7.0, 7.82, 2.7], [9.53, 2.85, 8.26], [8.07, 0.65, 2.07], [5.14, 9.36, 1.66], [2.25, 4.38, 1.43], [8.29, 3.78, 10.05], [6.37, 10.55, 10.59], [4.33, 4.63, 5.07], [1.19, 6.3, 9.01], [6.65, 10.38, 6.41], [4.7, 8.65, 3.9], [6.06, 3.97, 9.29], [4.59, 6.95, 5.83], [8.7, 7.55, 4.65], [6.75, 8.04, 0.12], [1.27, 1.13, 0.21], [3.59, 4.83, 8.79], [2.91, 6.55, 0.09], [2.7, 5.74, 6.69], [9.74, 7.38, 2.33], [10.72, 9.84, 7.69], [5.88, 3.75, 3.43], [1.45, 6.51, 2.25], [10.64, 4.7, 2.08], [4.98, 1.83, 9.78], [4.43, 8.47, 10.39], [4.2, 9.21, 6.44], [8.41, 0.84, 4.84], [6.31, 2.08, 5.13], [9.63, 5.93, 0.26], [7.02, 4.14, 5.99], [6.7, 10.22, 3.8]], "Hf": [[0.11, 3.53, 10.44], [7.28, 1.79, 7.68], [4.54, 6.16, 2.34], [6.16, 8.21, 8.21], [2.3, 7.45, 4.53], [8.91, 1.02, 10.34], [6.67, 2.66, 1.08], [4.71, 0.84, 3.06], [8.94, 3.24, 3.85], [9.43, 7.87, 9.19], [1.55, 4.47, 4.3], [4.35, 2.84, 7.19], [10.76, 6.67, 6.57], [0.02, 9.64, 5.25], [2.46, 0.24, 7.69], [2.13, 1.65, 4.91], [1.21, 3.72, 7.51]]}}, "density": {"method": "The volume that VASP's r²SCAN gave after the learned potential's quench.", "known_error": "Against 31 measured amorphous metals it was 3% high on average, and its root-mean-square error in a change was 9%.", "g_per_cm3": 9.29}}